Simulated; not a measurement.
{"formula": "Cu3As", "space_group": "I-43d", "property": "orbital make-up of the electronic states", "method": {"name": "r²SCAN, with Löwdin's projections of the states", "program": "our DFT code", "known_error": "In our tests on 61 crystals, our DFT code and VASP agreed within 0.05 eV on a centre and 1 point on a share nine times in ten, but another choice of orbitals often changes a share by 10 to 60% of itself, and typically moves a centre by 0.1 eV, or by 0.3 for an early metal's d and 0.7 for a metal's p."}, "notes": ["Our DFT code projects the states on free atoms' orbitals, made orthogonal by Löwdin's method, and our own script averages over energy, so counts and shares are approximate.", "A shell's centre is the mean energy of the middle 80% of its filled states, over all its element's atoms, and its marks are the means around their 10% and 90% points. Its count includes its share of the bonds, so a formally empty shell has one too.", "Energies are from the Fermi level, and states are counted down to −12 eV, or −17 for As 4s and As 4p. A shell may have gaps between its marks, so its centre is a mean and needn't be a level. Weight in a distant band can pull a mark far out, and the centre too.", "Densities of states are of both spins, and are converged to about 5%, except beside narrow peaks and in dips. Those at the Fermi level are averaged over about 0.1 eV, so beside a steep edge they take in its tail.", "The rest of the states lies in shells that aren't named, such as most elements' outer s, or in no orbital, as between the atoms. Most metals' empty p shells aren't projected on, so their neighbours' counts and shares take in part of that weight."], "caution": "The crystal's structure or ground state is in some doubt; see the notes after the results.", "structure": {"cell": {"a": 9.572}, "sites": [["Cu", "48e", 0.0313, 0.1177, 0.6824], ["As", "16c", 0.0335, 0.0335, 0.0335]], "relaxed_in": "r²SCAN", "starting_structure": "a measured one from the Crystallography Open Database"}, "values": {"filled_shells": {"Cu 3d": {"electrons_per_atom": 9.7, "centre_eV": -3.13, "lower_mark_eV": -4.6, "upper_mark_eV": -2.0}, "As 4s": {"electrons_per_atom": 1.7, "centre_eV": -11.87, "lower_mark_eV": -13.0, "upper_mark_eV": -4.1}, "As 4p": {"electrons_per_atom": 4.2, "centre_eV": -4.32, "lower_mark_eV": -7.0, "upper_mark_eV": -0.7}}, "states_at_the_fermi_level_per_eV_per_atom": 0.2, "mean_states_per_eV_per_atom_in_ranges_from_the_fermi_level": {"−1.5 to 0 eV": 0.4, "−0.3 to 0 eV": 0.36, "0 to 0.3 eV": 0.13, "0 to 1.5 eV": 0.19}, "shares_at_the_fermi_level_percent": {"As 4p": 43, "Cu 3d": 37, "As 4s": 2, "the rest": 18}, "states_at_the_fermi_level_per_eV_per_atom_of_its_element": {"Cu 3d": 0.096, "As 4s": 0.019, "As 4p": 0.34}}, "ground_state": {"method": "r²SCAN", "program": "our DFT code", "energy_above_hull_meV_per_atom": 7, "magnetic_order": "none"}, "notes_on_the_results": {"notes": ["Within 1.5 eV of the Fermi level the density of states, per eV and atom and averaged over about 0.1 eV, is highest (0.68) at the lower end of that range. Within 1.5 eV of the Fermi level it is lowest (0.086) at +0.75 eV.", "The remaining notes are on the crystal's structure and ground state.", "Learned potentials relaxed some other structures of this formula and put them higher, and DFT didn't calculate them, so one may still be lower."]}, "run_times": {"this_property": ["Our DFT code, r²SCAN single point with density of states (32 atoms, 6×6×6 k-mesh, 10×10×10 k-mesh for the density of states): 2.5 min on 16 vCPUs (AMD EPYC)."]}}